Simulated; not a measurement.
{"formula": "Y10PdAl3", "space_group": "P6_3/mmc", "property": "orbital make-up of the electronic states", "method": {"name": "r²SCAN, with Löwdin's projections of the states", "program": "our DFT code", "known_error": "In our tests on 61 crystals, our DFT code and VASP agreed within 0.05 eV on a centre and 1 point on a share nine times in ten, but another choice of orbitals often changes a share by 10 to 60% of itself, and typically moves a centre by 0.1 eV, or by 0.3 for an early metal's d and 0.7 for a metal's p."}, "notes": ["Our DFT code projects the states on free atoms' orbitals, made orthogonal by Löwdin's method, and our own script averages over energy, so counts and shares are approximate.", "A shell's centre is the mean energy of the middle 80% of its filled states, over all its element's atoms, and its marks are the means around their 10% and 90% points. Its count includes its share of the bonds, so a formally empty shell has one too.", "Energies are from the Fermi level, and states are counted down to −12 eV, or −17 for Y 4d and Al 3p. A shell may have gaps between its marks, so its centre is a mean and needn't be a level. Weight in a distant band can pull a mark far out, and the centre too.", "Densities of states are of both spins, and are converged to about 5%, except beside narrow peaks and in dips. Those at the Fermi level are averaged over about 0.1 eV, so beside a steep edge they take in its tail.", "The rest of the states lies in shells that aren't named, such as most elements' outer s, or in no orbital, as between the atoms. Most metals' empty p shells aren't projected on, so their neighbours' counts and shares take in part of that weight.", "The d shell of Y is wide enough to take in part of the neighbours' states, so its weight in the filled states and at the Fermi level can be too high."], "caution": "The crystal's structure or ground state is in some doubt; see the notes after the results.", "values": {"filled_shells": {"Y 4d": {"electrons_per_atom": 2.0, "centre_eV": -1.26, "lower_mark_eV": -3.7, "upper_mark_eV": -0.2}, "Pd 4d": {"electrons_per_atom": 9.2, "centre_eV": -3.9, "lower_mark_eV": -4.1, "upper_mark_eV": -3.6}, "Al 3p": {"electrons_per_atom": 2.5, "centre_eV": -1.73, "lower_mark_eV": -3.7, "upper_mark_eV": -0.5}}, "states_at_the_fermi_level_per_eV_per_atom": 0.77, "mean_states_per_eV_per_atom_in_ranges_from_the_fermi_level": {"−1.5 to 0 eV": 0.91, "−0.3 to 0 eV": 0.93, "0 to 0.3 eV": 0.86, "0 to 1.5 eV": 1.06}, "shares_at_the_fermi_level_percent": {"Y 4d": 77, "Al 3p": 10, "Pd 4d": 1, "the rest": 12}, "states_at_the_fermi_level_per_eV_per_atom_of_its_element": {"Y 4d": 0.83, "Pd 4d": 0.11, "Al 3p": 0.36}}, "structure": {"cell": {"a": 9.768, "c": 9.491}, "sites": [["Y", "2a", 0, 0, 0], ["Y", "6h", 0.5436, 0.0872, 0.25], ["Y", "12k", 0.205, 0.41, 0.0597], ["Pd", "2c", "1/3", "2/3", 0.25], ["Al", "6h", 0.8827, 0.7654, 0.25]], "relaxed_in": "r²SCAN", "starting_structure": "a calculated one from the Open Quantum Materials Database"}, "ground_state": {"method": "r²SCAN", "program": "our DFT code", "energy_above_hull_meV_per_atom": 7, "magnetic_order": "ferromagnetic", "kind_of_order_is_decided_in_this_method": false}, "notes_on_the_results": {"notes": ["Within 1.5 eV of the Fermi level the density of states, per eV and atom and averaged over about 0.1 eV, is highest (1.33) at +1.05 eV. Within 1.5 eV of the Fermi level it is lowest (0.51) at −1.40 eV.", "The remaining notes are on the crystal's structure and ground state.", "The magnetic order is undecided, since the lowest states are too close to rank with confidence. DFT often gives a metal weak moments that the real one lacks, so this one's may not be real."]}, "run_times": {"this_property": ["Our DFT code, r²SCAN single point with density of states (28 atoms, 100 k-points, 448-point k-mesh for the density of states, spin-polarised): 2.2 min on 16 vCPUs (AMD EPYC)."]}}